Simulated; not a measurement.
{"series": "Quadrupole couplings: single H atoms in oxygen vacancies in amorphous In₂O₃", "what_changes": "the site", "about": "These values are gathered from the members' own records, and the series may have further members that aren't given here. A pair of members is compared in the methods that have both. The methods disagree on it if two put it in opposite orders, each by more than any stated margin, and it's otherwise too close to tell if one is within that margin. Signs are counted likewise. A percentage is null where the mean size is within the margin. Agreement between methods doesn't show that they're right.", "quantities": [{"quantity": "the size of ²H's C_Q at an H on metal at charge +1, in MHz", "methods_and_checks": ["Plane-wave PAW DFT in VASP 6.6.1, with the potentials In_d, Ga_d_GW, Zn, O and H, at 450 eV, in a periodic amorphous cell of about 72 metal atoms, made self-consistent at the one k-point (¼, ¼, ¼). Each run begins with a rough one in PBEsol, which in a charged cell gives a BRMIX warning, as it starts from neutral atoms. Every run is a single point at a structure that r²SCAN relaxed in our DFT code, in a cell that a learned potential had quenched. A defect's structure is a minimum from a search about one site. It needn't be the lowest there, nor its charge the stable one. The cell has one defect for about 100 O, and a uniform background cancels any charge. Its O are matched to the perfect film's by the least movement, which also names any vacant site, and a distance from the defect is from the nearest of that site and its H. r²SCAN and LAK are meta-GGAs, and HSE06 is a screened hybrid. A quadrupole coupling, as NMR sees it, is C_Q = eQV_zz/h, where V_zz is the largest principal value in size of the electric field gradient at the nucleus, with the atoms at rest and no spin. η is that tensor's asymmetry, from 0 to 1, and near 1 the sign of C_Q means little. Q is 2.85783 for ²H, −25.58 for ¹⁷O, 772 for ¹¹⁵In, 107 for ⁷¹Ga and 122 for ⁶⁷Zn, in mb (Pyykkö, Mol. Phys. 116, 1328, 2018), the last good to 8%. The cores are frozen, so their polarisation is left out. The atoms described are any H, any hydroxyl's O, the nearest metal to any H on metal and, where electrons are trapped, the nearby metal or pair of metals whose spheres gain most s electrons in r²SCAN. Beside an H, those must also match the metals that hold the electrons in our DFT code. If that leaves no O or no metal, the most changed one is added, which is that within 4 Å whose 1s level the defect moves most, up or down. In, Ga and Zn count as bonded to O within 2.65, 2.35 and 2.5 Å, and to H within 2.45, 2.2 and 2.25, and H to O within 1.3. Against PySCF's r²SCAN with all electrons in 11 small molecules, the gradients at In, Ga and Zn were on average 10 to 12% too small with the usual potentials, and 2 to 4% with semicore ones, which free the next s and p shells. With either they were about 4% too small at O, and 3% too large at H. In four cells of amorphous InGaZnO₄, semicore potentials raised In's by 10%, Ga's by 9% and Zn's by 4%. No value here is corrected for that. In five defects' cells with the usual potentials, a cutoff of 600 eV or four k-points moved an element's in r²SCAN by under 1% on average. No larger cell was tried, and no second code has repeated a film. Against seven measured couplings of Zn, Ga and O in crystalline oxides and hydroxides, r²SCAN's median miss was 20%, which misses our bar of 15%, LAK's 20% and HSE06's 18%. r²SCAN's were 20 to 26% too small at three Ga, 43% at the one Zn, and up to 17% too large at three O. With semicore potentials, which we tried afterwards, its median miss was 18%. We found none at In or H, or in a film."], "members": [{"member": "cell 1, site 115, H 179 (In2)", "note": "Its form leaves a lasting rearrangement of the film.", "r²SCAN": 0.063, "LAK": 0.065, "HSE06": 0.065}, {"member": "cell 1, site 159, H 179 (In2)", "r²SCAN": 0.046, "LAK": 0.048, "HSE06": 0.047}, {"member": "cell 1, site 163, H 179 (In2)", "r²SCAN": 0.045, "LAK": 0.047, "HSE06": 0.047}, {"member": "cell 2, site 110, H 179 (In2)", "r²SCAN": 0.065, "LAK": 0.068, "HSE06": 0.067}, {"member": "cell 2, site 152, H 179 (In2)", "r²SCAN": 0.043, "LAK": 0.045, "HSE06": 0.044}, {"member": "cell 2, site 78, H 179 (In2)", "r²SCAN": 0.026, "LAK": 0.028, "HSE06": 0.027}, {"member": "cell 3, site 100, H 179 (In3)", "r²SCAN": 0.04, "LAK": 0.042, "HSE06": 0.041}, {"member": "cell 3, site 153, H 179 (In2)", "note": "Its form leaves a lasting rearrangement of the film.", "r²SCAN": 0.046, "LAK": 0.048, "HSE06": 0.047}, {"member": "cell 3, site 165, H 179 (In2)", "note": "Its form leaves a lasting rearrangement of the film.", "r²SCAN": 0.04, "LAK": 0.042, "HSE06": 0.041}, {"member": "cell 4, site 116, H 179 (In2)", "note": "Its form leaves a lasting rearrangement of the film. Its form lies over another that a wider search found at its site.", "r²SCAN": 0.042, "LAK": 0.044, "HSE06": 0.044}, {"member": "cell 4, site 143, H 179 (In2)", "r²SCAN": 0.036, "LAK": 0.038, "HSE06": 0.037}, {"member": "cell 4, site 148, H 179 (In3)", "r²SCAN": 0.05, "LAK": 0.052, "HSE06": 0.052}, {"member": "cell 5, site 125, H 179 (In2)", "r²SCAN": 0.06, "LAK": 0.062, "HSE06": 0.062}, {"member": "cell 5, site 153, H 179 (In2)", "r²SCAN": 0.062, "LAK": 0.065, "HSE06": 0.064}, {"member": "cell 5, site 174, H 179 (In2)", "r²SCAN": 0.053, "LAK": 0.055, "HSE06": 0.055}, {"member": "cell 6, site 162, H 179 (In3)", "r²SCAN": 0.04, "LAK": 0.042, "HSE06": 0.041}, {"member": "cell 6, site 176, H 179 (In)", "r²SCAN": 0.051, "LAK": 0.053, "HSE06": 0.051}, {"member": "cell 6, site 78, H 179 (In2)", "r²SCAN": 0.055, "LAK": 0.057, "HSE06": 0.057}, {"member": "cell 7, site 129, H 179 (In2)", "r²SCAN": 0.032, "LAK": 0.033, "HSE06": 0.033}, {"member": "cell 7, site 78, H 179 (In3)", "r²SCAN": 0.025, "LAK": 0.027, "HSE06": 0.025}, {"member": "cell 7, site 91, H 179 (In3)", "r²SCAN": 0.059, "LAK": 0.061, "HSE06": 0.061}], "agreement": {"margin": 0.002, "all methods": {"on_each_member's_sign": {"agree": 21, "disagree": 0}, "on_each_pair's_order": {"agree": 191, "disagree": 0, "too_close_to_tell": 19}}, "LAK against r²SCAN": {"on_each_member's_sign": {"agree": 21, "disagree": 0}, "on_each_pair's_order": {"agree": 191, "disagree": 0, "too_close_to_tell": 19}, "mean_difference": 0.00205, "mean_absolute_difference_as_percent_of_the_mean_size": 4.4, "mean_absolute_difference_in_changes_between_members_as_percent_of_their_mean_size": 2.0}, "HSE06 against r²SCAN": {"on_each_member's_sign": {"agree": 21, "disagree": 0}, "on_each_pair's_order": {"agree": 191, "disagree": 0, "too_close_to_tell": 19}, "mean_difference": 0.00138, "mean_absolute_difference_as_percent_of_the_mean_size": 3.0, "mean_absolute_difference_in_changes_between_members_as_percent_of_their_mean_size": 5.2}}}, {"quantity": "the size of ²H's C_Q at an H on metal at charge −1 (with two electrons trapped on metals), in MHz", "methods_and_checks": ["Plane-wave PAW DFT in VASP 6.6.1, with the potentials In_d, Ga_d_GW, Zn, O and H, at 450 eV, in a periodic amorphous cell of about 72 metal atoms, made self-consistent at the one k-point (¼, ¼, ¼). Each run begins with a rough one in PBEsol, which in a charged cell gives a BRMIX warning, as it starts from neutral atoms. Every run is a single point at a structure that r²SCAN relaxed in our DFT code, in a cell that a learned potential had quenched. A defect's structure is a minimum from a search about one site. It needn't be the lowest there, nor its charge the stable one. The cell has one defect for about 100 O, and a uniform background cancels any charge. Its O are matched to the perfect film's by the least movement, which also names any vacant site, and a distance from the defect is from the nearest of that site and its H. r²SCAN and LAK are meta-GGAs, and HSE06 is a screened hybrid. A quadrupole coupling, as NMR sees it, is C_Q = eQV_zz/h, where V_zz is the largest principal value in size of the electric field gradient at the nucleus, with the atoms at rest and no spin. η is that tensor's asymmetry, from 0 to 1, and near 1 the sign of C_Q means little. Q is 2.85783 for ²H, −25.58 for ¹⁷O, 772 for ¹¹⁵In, 107 for ⁷¹Ga and 122 for ⁶⁷Zn, in mb (Pyykkö, Mol. Phys. 116, 1328, 2018), the last good to 8%. The cores are frozen, so their polarisation is left out. The atoms described are any H, any hydroxyl's O, the nearest metal to any H on metal and, where electrons are trapped, the nearby metal or pair of metals whose spheres gain most s electrons in r²SCAN. Beside an H, those must also match the metals that hold the electrons in our DFT code. If that leaves no O or no metal, the most changed one is added, which is that within 4 Å whose 1s level the defect moves most, up or down. In, Ga and Zn count as bonded to O within 2.65, 2.35 and 2.5 Å, and to H within 2.45, 2.2 and 2.25, and H to O within 1.3. Against PySCF's r²SCAN with all electrons in 11 small molecules, the gradients at In, Ga and Zn were on average 10 to 12% too small with the usual potentials, and 2 to 4% with semicore ones, which free the next s and p shells. With either they were about 4% too small at O, and 3% too large at H. In four cells of amorphous InGaZnO₄, semicore potentials raised In's by 10%, Ga's by 9% and Zn's by 4%. No value here is corrected for that. In five defects' cells with the usual potentials, a cutoff of 600 eV or four k-points moved an element's in r²SCAN by under 1% on average. No larger cell was tried, and no second code has repeated a film. Against seven measured couplings of Zn, Ga and O in crystalline oxides and hydroxides, r²SCAN's median miss was 20%, which misses our bar of 15%, LAK's 20% and HSE06's 18%. r²SCAN's were 20 to 26% too small at three Ga, 43% at the one Zn, and up to 17% too large at three O. With semicore potentials, which we tried afterwards, its median miss was 18%. We found none at In or H, or in a film."], "members": [{"member": "cell 1, site 115, H 179 (In3)", "note": "Its form is shallow in r²SCAN, and may ionise in a larger cell. Its form is of a sort that in HSE06 is almost never as stable as charge +1, except in Ga-rich films with no In. Its form relaxes to another structure in HSE06.", "r²SCAN": 0.039, "LAK": 0.041, "HSE06": 0.04}, {"member": "cell 1, site 159, H 179 (In2)", "note": "Its form lies over another that a wider search found at its site. Its form is of a sort that in HSE06 is almost never as stable as charge +1, except in Ga-rich films with no In.", "r²SCAN": 0.063, "LAK": 0.066, "HSE06": 0.065}, {"member": "cell 1, site 159, from a later search, H 179 (In2)", "note": "Its form is shallow in r²SCAN, and may ionise in a larger cell. Its form is of a sort that in HSE06 is almost never as stable as charge +1, except in Ga-rich films with no In.", "r²SCAN": 0.037, "LAK": 0.038, "HSE06": 0.038}, {"member": "cell 2, site 110, H 179 (In)", "note": "Its form is shallow in r²SCAN, and may ionise in a larger cell. Its form is of a sort that in HSE06 is almost never as stable as charge +1, except in Ga-rich films with no In.", "r²SCAN": 0.049, "LAK": 0.052, "HSE06": 0.05}, {"member": "cell 2, site 78, H 179 (In2)", "note": "Its form is shallow in r²SCAN, and may ionise in a larger cell. Its form is of a sort that in HSE06 is almost never as stable as charge +1, except in Ga-rich films with no In.", "r²SCAN": 0.043, "LAK": 0.045, "HSE06": 0.044}, {"member": "cell 3, site 165, H 179 (In)", "note": "Its form is shallow in r²SCAN, and may ionise in a larger cell. Its form leaves a lasting rearrangement of the film. Its form is of a sort that in HSE06 is almost never as stable as charge +1, except in Ga-rich films with no In.", "r²SCAN": 0.057, "LAK": 0.06, "HSE06": 0.058}, {"member": "cell 5, site 125, H 179 (In2)", "note": "Its form is shallow in r²SCAN, and may ionise in a larger cell. Its form leaves a lasting rearrangement of the film. Its form is of a sort that in HSE06 is almost never as stable as charge +1, except in Ga-rich films with no In.", "r²SCAN": 0.035, "LAK": 0.036, "HSE06": 0.036}, {"member": "cell 6, site 162, H 179 (In)", "note": "Its form is shallow in r²SCAN, and may ionise in a larger cell. Its form lies over another that a wider search found at its site. Its form is of a sort that in HSE06 is almost never as stable as charge +1, except in Ga-rich films with no In.", "r²SCAN": 0.039, "LAK": 0.04, "HSE06": 0.04}, {"member": "cell 7, site 91, H 179 (In)", "note": "Its form is shallow in r²SCAN, and may ionise in a larger cell. Its form lies over another that a wider search found at its site. Its form is of a sort that in HSE06 is almost never as stable as charge +1, except in Ga-rich films with no In.", "r²SCAN": 0.054, "LAK": 0.057, "HSE06": 0.055}], "agreement": {"margin": 0.002, "all methods": {"on_each_member's_sign": {"agree": 9, "disagree": 0}, "on_each_pair's_order": {"agree": 32, "disagree": 0, "too_close_to_tell": 4}}, "LAK against r²SCAN": {"on_each_member's_sign": {"agree": 9, "disagree": 0}, "on_each_pair's_order": {"agree": 32, "disagree": 0, "too_close_to_tell": 4}, "mean_difference": 0.00211, "mean_absolute_difference_as_percent_of_the_mean_size": 4.6, "mean_absolute_difference_in_changes_between_members_as_percent_of_their_mean_size": 9.0}, "HSE06 against r²SCAN": {"on_each_member's_sign": {"agree": 9, "disagree": 0}, "on_each_pair's_order": {"agree": 32, "disagree": 0, "too_close_to_tell": 4}, "mean_difference": 0.00111, "mean_absolute_difference_as_percent_of_the_mean_size": 2.4, "mean_absolute_difference_in_changes_between_members_as_percent_of_their_mean_size": 1.9}}}, {"quantity": "the size of ¹¹⁵In's C_Q at the nearest metal to an H on metal at charge −1 (with two electrons trapped on metals), in MHz", "methods_and_checks": ["Plane-wave PAW DFT in VASP 6.6.1, with the potentials In_d, Ga_d_GW, Zn, O and H, at 450 eV, in a periodic amorphous cell of about 72 metal atoms, made self-consistent at the one k-point (¼, ¼, ¼). Each run begins with a rough one in PBEsol, which in a charged cell gives a BRMIX warning, as it starts from neutral atoms. Every run is a single point at a structure that r²SCAN relaxed in our DFT code, in a cell that a learned potential had quenched. A defect's structure is a minimum from a search about one site. It needn't be the lowest there, nor its charge the stable one. The cell has one defect for about 100 O, and a uniform background cancels any charge. Its O are matched to the perfect film's by the least movement, which also names any vacant site, and a distance from the defect is from the nearest of that site and its H. r²SCAN and LAK are meta-GGAs, and HSE06 is a screened hybrid. A quadrupole coupling, as NMR sees it, is C_Q = eQV_zz/h, where V_zz is the largest principal value in size of the electric field gradient at the nucleus, with the atoms at rest and no spin. η is that tensor's asymmetry, from 0 to 1, and near 1 the sign of C_Q means little. Q is 2.85783 for ²H, −25.58 for ¹⁷O, 772 for ¹¹⁵In, 107 for ⁷¹Ga and 122 for ⁶⁷Zn, in mb (Pyykkö, Mol. Phys. 116, 1328, 2018), the last good to 8%. The cores are frozen, so their polarisation is left out. The atoms described are any H, any hydroxyl's O, the nearest metal to any H on metal and, where electrons are trapped, the nearby metal or pair of metals whose spheres gain most s electrons in r²SCAN. Beside an H, those must also match the metals that hold the electrons in our DFT code. If that leaves no O or no metal, the most changed one is added, which is that within 4 Å whose 1s level the defect moves most, up or down. In, Ga and Zn count as bonded to O within 2.65, 2.35 and 2.5 Å, and to H within 2.45, 2.2 and 2.25, and H to O within 1.3. Against PySCF's r²SCAN with all electrons in 11 small molecules, the gradients at In, Ga and Zn were on average 10 to 12% too small with the usual potentials, and 2 to 4% with semicore ones, which free the next s and p shells. With either they were about 4% too small at O, and 3% too large at H. In four cells of amorphous InGaZnO₄, semicore potentials raised In's by 10%, Ga's by 9% and Zn's by 4%. No value here is corrected for that. In five defects' cells with the usual potentials, a cutoff of 600 eV or four k-points moved an element's in r²SCAN by under 1% on average. No larger cell was tried, and no second code has repeated a film. Against seven measured couplings of Zn, Ga and O in crystalline oxides and hydroxides, r²SCAN's median miss was 20%, which misses our bar of 15%, LAK's 20% and HSE06's 18%. r²SCAN's were 20 to 26% too small at three Ga, 43% at the one Zn, and up to 17% too large at three O. With semicore potentials, which we tried afterwards, its median miss was 18%. We found none at In or H, or in a film."], "members": [{"member": "cell 1, site 115, In 37 (5 O and 1 H)", "note": "Its form is shallow in r²SCAN, and may ionise in a larger cell. Its form is of a sort that in HSE06 is almost never as stable as charge +1, except in Ga-rich films with no In. Its form relaxes to another structure in HSE06.", "r²SCAN": 300.0, "LAK": 299.0, "HSE06": 314.0}, {"member": "cell 1, site 159, In 59 (5 O and 1 H)", "note": "Its form lies over another that a wider search found at its site. Its form is of a sort that in HSE06 is almost never as stable as charge +1, except in Ga-rich films with no In.", "r²SCAN": 321.0, "LAK": 319.0, "HSE06": 335.0}, {"member": "cell 1, site 159, from a later search, In 36 (4 O and 1 H)", "note": "Its form is shallow in r²SCAN, and may ionise in a larger cell. Its form is of a sort that in HSE06 is almost never as stable as charge +1, except in Ga-rich films with no In.", "r²SCAN": 139.0, "LAK": 139.0, "HSE06": 147.0}, {"member": "cell 2, site 110, In 15 (4 O and 1 H)", "note": "Its form is shallow in r²SCAN, and may ionise in a larger cell. Its form is of a sort that in HSE06 is almost never as stable as charge +1, except in Ga-rich films with no In.", "r²SCAN": 424.0, "LAK": 422.0, "HSE06": 446.0}, {"member": "cell 2, site 78, In 23 (6 O and 1 H)", "note": "Its form is shallow in r²SCAN, and may ionise in a larger cell. Its form is of a sort that in HSE06 is almost never as stable as charge +1, except in Ga-rich films with no In.", "r²SCAN": 211.0, "LAK": 211.0, "HSE06": 221.0}, {"member": "cell 3, site 165, In 43 (4 O and 1 H)", "note": "Its form is shallow in r²SCAN, and may ionise in a larger cell. Its form leaves a lasting rearrangement of the film. Its form is of a sort that in HSE06 is almost never as stable as charge +1, except in Ga-rich films with no In.", "r²SCAN": 229.0, "LAK": 226.0, "HSE06": 237.0}, {"member": "cell 5, site 125, In 0 (5 O and 1 H)", "note": "Its form is shallow in r²SCAN, and may ionise in a larger cell. Its form leaves a lasting rearrangement of the film. Its form is of a sort that in HSE06 is almost never as stable as charge +1, except in Ga-rich films with no In.", "r²SCAN": 276.0, "LAK": 276.0, "HSE06": 290.0}, {"member": "cell 6, site 162, In 6 (5 O and 1 H)", "note": "Its form is shallow in r²SCAN, and may ionise in a larger cell. Its form lies over another that a wider search found at its site. Its form is of a sort that in HSE06 is almost never as stable as charge +1, except in Ga-rich films with no In.", "r²SCAN": 234.0, "LAK": 231.0, "HSE06": 244.0}, {"member": "cell 7, site 91, In 10 (4 O and 1 H)", "note": "Its form is shallow in r²SCAN, and may ionise in a larger cell. Its form lies over another that a wider search found at its site. Its form is of a sort that in HSE06 is almost never as stable as charge +1, except in Ga-rich films with no In.", "r²SCAN": 442.0, "LAK": 437.0, "HSE06": 462.0}], "agreement": {"margin": 2.0, "all methods": {"on_each_member's_sign": {"agree": 9, "disagree": 0}, "on_each_pair's_order": {"agree": 36, "disagree": 0}}, "LAK against r²SCAN": {"on_each_member's_sign": {"agree": 9, "disagree": 0}, "on_each_pair's_order": {"agree": 36, "disagree": 0}, "mean_difference": -1.78, "mean_absolute_difference_as_percent_of_the_mean_size": 0.6, "mean_absolute_difference_in_changes_between_members_as_percent_of_their_mean_size": 1.7}, "HSE06 against r²SCAN": {"on_each_member's_sign": {"agree": 9, "disagree": 0}, "on_each_pair's_order": {"agree": 36, "disagree": 0}, "mean_difference": 13.3, "mean_absolute_difference_as_percent_of_the_mean_size": 4.7, "mean_absolute_difference_in_changes_between_members_as_percent_of_their_mean_size": 5.0}}}, {"quantity": "the size of ¹¹⁵In's C_Q at a metal with a share of the trapped electrons at charge −1 (with two electrons trapped on metals), in MHz", "methods_and_checks": ["Plane-wave PAW DFT in VASP 6.6.1, with the potentials In_d, Ga_d_GW, Zn, O and H, at 450 eV, in a periodic amorphous cell of about 72 metal atoms, made self-consistent at the one k-point (¼, ¼, ¼). Each run begins with a rough one in PBEsol, which in a charged cell gives a BRMIX warning, as it starts from neutral atoms. Every run is a single point at a structure that r²SCAN relaxed in our DFT code, in a cell that a learned potential had quenched. A defect's structure is a minimum from a search about one site. It needn't be the lowest there, nor its charge the stable one. The cell has one defect for about 100 O, and a uniform background cancels any charge. Its O are matched to the perfect film's by the least movement, which also names any vacant site, and a distance from the defect is from the nearest of that site and its H. r²SCAN and LAK are meta-GGAs, and HSE06 is a screened hybrid. A quadrupole coupling, as NMR sees it, is C_Q = eQV_zz/h, where V_zz is the largest principal value in size of the electric field gradient at the nucleus, with the atoms at rest and no spin. η is that tensor's asymmetry, from 0 to 1, and near 1 the sign of C_Q means little. Q is 2.85783 for ²H, −25.58 for ¹⁷O, 772 for ¹¹⁵In, 107 for ⁷¹Ga and 122 for ⁶⁷Zn, in mb (Pyykkö, Mol. Phys. 116, 1328, 2018), the last good to 8%. The cores are frozen, so their polarisation is left out. The atoms described are any H, any hydroxyl's O, the nearest metal to any H on metal and, where electrons are trapped, the nearby metal or pair of metals whose spheres gain most s electrons in r²SCAN. Beside an H, those must also match the metals that hold the electrons in our DFT code. If that leaves no O or no metal, the most changed one is added, which is that within 4 Å whose 1s level the defect moves most, up or down. In, Ga and Zn count as bonded to O within 2.65, 2.35 and 2.5 Å, and to H within 2.45, 2.2 and 2.25, and H to O within 1.3. Against PySCF's r²SCAN with all electrons in 11 small molecules, the gradients at In, Ga and Zn were on average 10 to 12% too small with the usual potentials, and 2 to 4% with semicore ones, which free the next s and p shells. With either they were about 4% too small at O, and 3% too large at H. In four cells of amorphous InGaZnO₄, semicore potentials raised In's by 10%, Ga's by 9% and Zn's by 4%. No value here is corrected for that. In five defects' cells with the usual potentials, a cutoff of 600 eV or four k-points moved an element's in r²SCAN by under 1% on average. No larger cell was tried, and no second code has repeated a film. Against seven measured couplings of Zn, Ga and O in crystalline oxides and hydroxides, r²SCAN's median miss was 20%, which misses our bar of 15%, LAK's 20% and HSE06's 18%. r²SCAN's were 20 to 26% too small at three Ga, 43% at the one Zn, and up to 17% too large at three O. With semicore potentials, which we tried afterwards, its median miss was 18%. We found none at In or H, or in a film."], "members": [{"member": "cell 1, site 115, In 50 (3 O and 1 H)", "note": "Its form is shallow in r²SCAN, and may ionise in a larger cell. Its form is of a sort that in HSE06 is almost never as stable as charge +1, except in Ga-rich films with no In. Its form relaxes to another structure in HSE06.", "r²SCAN": 246.0, "LAK": 260.0, "HSE06": 264.0}, {"member": "cell 1, site 115, In 6 (4 O)", "note": "Its form is shallow in r²SCAN, and may ionise in a larger cell. Its form is of a sort that in HSE06 is almost never as stable as charge +1, except in Ga-rich films with no In. Its form relaxes to another structure in HSE06.", "r²SCAN": 208.0, "LAK": 215.0, "HSE06": 220.0}, {"member": "cell 1, site 159, In 16 (4 O)", "note": "Its form lies over another that a wider search found at its site. Its form is of a sort that in HSE06 is almost never as stable as charge +1, except in Ga-rich films with no In.", "r²SCAN": 157.0, "LAK": 171.0, "HSE06": 168.0}, {"member": "cell 1, site 159, In 2 (4 O)", "note": "Its form lies over another that a wider search found at its site. Its form is of a sort that in HSE06 is almost never as stable as charge +1, except in Ga-rich films with no In.", "r²SCAN": 245.0, "LAK": 247.0, "HSE06": 258.0}, {"member": "cell 1, site 159, from a later search, In 56 (5 O)", "note": "Its form is shallow in r²SCAN, and may ionise in a larger cell. Its form is of a sort that in HSE06 is almost never as stable as charge +1, except in Ga-rich films with no In.", "r²SCAN": 202.0, "LAK": 202.0, "HSE06": 213.0}, {"member": "cell 1, site 159, from a later search, In 59 (3 O)", "note": "Its form is shallow in r²SCAN, and may ionise in a larger cell. Its form is of a sort that in HSE06 is almost never as stable as charge +1, except in Ga-rich films with no In.", "r²SCAN": 288.0, "LAK": 306.0, "HSE06": 307.0}, {"member": "cell 2, site 110, In 51 (5 O)", "note": "Its form is shallow in r²SCAN, and may ionise in a larger cell. Its form is of a sort that in HSE06 is almost never as stable as charge +1, except in Ga-rich films with no In.", "r²SCAN": 297.0, "LAK": 312.0, "HSE06": 318.0}, {"member": "cell 2, site 110, In 54 (4 O)", "note": "Its form is shallow in r²SCAN, and may ionise in a larger cell. Its form is of a sort that in HSE06 is almost never as stable as charge +1, except in Ga-rich films with no In.", "r²SCAN": 253.0, "LAK": 257.0, "HSE06": 265.0}, {"member": "cell 2, site 78, In 2 (4 O)", "note": "Its form is shallow in r²SCAN, and may ionise in a larger cell. Its form is of a sort that in HSE06 is almost never as stable as charge +1, except in Ga-rich films with no In.", "r²SCAN": 208.0, "LAK": 216.0, "HSE06": 223.0}, {"member": "cell 2, site 78, In 28 (4 O)", "note": "Its form is shallow in r²SCAN, and may ionise in a larger cell. Its form is of a sort that in HSE06 is almost never as stable as charge +1, except in Ga-rich films with no In.", "r²SCAN": 219.0, "LAK": 212.0, "HSE06": 224.0}, {"member": "cell 3, site 165, In 18 (3 O)", "note": "Its form is shallow in r²SCAN, and may ionise in a larger cell. Its form leaves a lasting rearrangement of the film. Its form is of a sort that in HSE06 is almost never as stable as charge +1, except in Ga-rich films with no In.", "r²SCAN": 376.0, "LAK": 393.0, "HSE06": 405.0}, {"member": "cell 5, site 125, In 39 (5 O)", "note": "Its form is shallow in r²SCAN, and may ionise in a larger cell. Its form leaves a lasting rearrangement of the film. Its form is of a sort that in HSE06 is almost never as stable as charge +1, except in Ga-rich films with no In.", "r²SCAN": 141.0, "LAK": 150.0, "HSE06": 159.0}, {"member": "cell 5, site 125, In 61 (4 O)", "note": "Its form is shallow in r²SCAN, and may ionise in a larger cell. Its form leaves a lasting rearrangement of the film. Its form is of a sort that in HSE06 is almost never as stable as charge +1, except in Ga-rich films with no In.", "r²SCAN": 191.0, "LAK": 178.0, "HSE06": 191.0}, {"member": "cell 6, site 162, In 18 (5 O)", "note": "Its form is shallow in r²SCAN, and may ionise in a larger cell. Its form lies over another that a wider search found at its site. Its form is of a sort that in HSE06 is almost never as stable as charge +1, except in Ga-rich films with no In.", "r²SCAN": 77.0, "LAK": 90.0, "HSE06": 86.0}, {"member": "cell 6, site 162, In 53 (3 O)", "note": "Its form is shallow in r²SCAN, and may ionise in a larger cell. Its form lies over another that a wider search found at its site. Its form is of a sort that in HSE06 is almost never as stable as charge +1, except in Ga-rich films with no In.", "r²SCAN": 270.0, "LAK": 286.0, "HSE06": 289.0}, {"member": "cell 7, site 91, In 6 (5 O)", "note": "Its form is shallow in r²SCAN, and may ionise in a larger cell. Its form lies over another that a wider search found at its site. Its form is of a sort that in HSE06 is almost never as stable as charge +1, except in Ga-rich films with no In.", "r²SCAN": 142.0, "LAK": 142.0, "HSE06": 151.0}, {"member": "cell 7, site 91, In 9 (4 O)", "note": "Its form is shallow in r²SCAN, and may ionise in a larger cell. Its form lies over another that a wider search found at its site. Its form is of a sort that in HSE06 is almost never as stable as charge +1, except in Ga-rich films with no In.", "r²SCAN": 237.0, "LAK": 257.0, "HSE06": 253.0}], "agreement": {"margin": 2.0, "all methods": {"on_each_member's_sign": {"agree": 17, "disagree": 0}, "on_each_pair's_order": {"agree": 128, "disagree": 4, "too_close_to_tell": 4}}, "LAK against r²SCAN": {"on_each_member's_sign": {"agree": 17, "disagree": 0}, "on_each_pair's_order": {"agree": 128, "disagree": 4, "too_close_to_tell": 4}, "mean_difference": 8.06, "mean_absolute_difference_as_percent_of_the_mean_size": 4.7, "mean_absolute_difference_in_changes_between_members_as_percent_of_their_mean_size": 13.4}, "HSE06 against r²SCAN": {"on_each_member's_sign": {"agree": 17, "disagree": 0}, "on_each_pair's_order": {"agree": 131, "disagree": 0, "too_close_to_tell": 5}, "mean_difference": 13.9, "mean_absolute_difference_as_percent_of_the_mean_size": 6.3, "mean_absolute_difference_in_changes_between_members_as_percent_of_their_mean_size": 9.5}}}, {"quantity": "the size of ¹¹⁵In's C_Q at the nearest metal to an H on metal at charge +1, in MHz", "methods_and_checks": ["Plane-wave PAW DFT in VASP 6.6.1, with the potentials In_d, Ga_d_GW, Zn, O and H, at 450 eV, in a periodic amorphous cell of about 72 metal atoms, made self-consistent at the one k-point (¼, ¼, ¼). Each run begins with a rough one in PBEsol, which in a charged cell gives a BRMIX warning, as it starts from neutral atoms. Every run is a single point at a structure that r²SCAN relaxed in our DFT code, in a cell that a learned potential had quenched. A defect's structure is a minimum from a search about one site. It needn't be the lowest there, nor its charge the stable one. The cell has one defect for about 100 O, and a uniform background cancels any charge. Its O are matched to the perfect film's by the least movement, which also names any vacant site, and a distance from the defect is from the nearest of that site and its H. r²SCAN and LAK are meta-GGAs, and HSE06 is a screened hybrid. A quadrupole coupling, as NMR sees it, is C_Q = eQV_zz/h, where V_zz is the largest principal value in size of the electric field gradient at the nucleus, with the atoms at rest and no spin. η is that tensor's asymmetry, from 0 to 1, and near 1 the sign of C_Q means little. Q is 2.85783 for ²H, −25.58 for ¹⁷O, 772 for ¹¹⁵In, 107 for ⁷¹Ga and 122 for ⁶⁷Zn, in mb (Pyykkö, Mol. Phys. 116, 1328, 2018), the last good to 8%. The cores are frozen, so their polarisation is left out. The atoms described are any H, any hydroxyl's O, the nearest metal to any H on metal and, where electrons are trapped, the nearby metal or pair of metals whose spheres gain most s electrons in r²SCAN. Beside an H, those must also match the metals that hold the electrons in our DFT code. If that leaves no O or no metal, the most changed one is added, which is that within 4 Å whose 1s level the defect moves most, up or down. In, Ga and Zn count as bonded to O within 2.65, 2.35 and 2.5 Å, and to H within 2.45, 2.2 and 2.25, and H to O within 1.3. Against PySCF's r²SCAN with all electrons in 11 small molecules, the gradients at In, Ga and Zn were on average 10 to 12% too small with the usual potentials, and 2 to 4% with semicore ones, which free the next s and p shells. With either they were about 4% too small at O, and 3% too large at H. In four cells of amorphous InGaZnO₄, semicore potentials raised In's by 10%, Ga's by 9% and Zn's by 4%. No value here is corrected for that. In five defects' cells with the usual potentials, a cutoff of 600 eV or four k-points moved an element's in r²SCAN by under 1% on average. No larger cell was tried, and no second code has repeated a film. Against seven measured couplings of Zn, Ga and O in crystalline oxides and hydroxides, r²SCAN's median miss was 20%, which misses our bar of 15%, LAK's 20% and HSE06's 18%. r²SCAN's were 20 to 26% too small at three Ga, 43% at the one Zn, and up to 17% too large at three O. With semicore potentials, which we tried afterwards, its median miss was 18%. We found none at In or H, or in a film."], "members": [{"member": "cell 1, site 115, In 6 (5 O and 1 H)", "note": "Its form leaves a lasting rearrangement of the film.", "r²SCAN": 210.0, "LAK": 206.0, "HSE06": 221.0}, {"member": "cell 1, site 159, In 59 (5 O and 1 H)", "r²SCAN": 287.0, "LAK": 286.0, "HSE06": 299.0}, {"member": "cell 1, site 163, In 54 (5 O and 1 H)", "r²SCAN": 125.0, "LAK": 125.0, "HSE06": 130.0}, {"member": "cell 2, site 110, In 15 (4 O and 1 H)", "r²SCAN": 62.0, "LAK": 58.0, "HSE06": 68.0}, {"member": "cell 2, site 152, In 3 (5 O and 1 H)", "r²SCAN": 271.0, "LAK": 268.0, "HSE06": 285.0}, {"member": "cell 2, site 78, In 23 (5 O and 1 H)", "r²SCAN": 162.0, "LAK": 162.0, "HSE06": 170.0}, {"member": "cell 3, site 100, In 54 (4 O and 1 H)", "r²SCAN": 192.0, "LAK": 189.0, "HSE06": 201.0}, {"member": "cell 3, site 153, In 65 (4 O and 1 H)", "note": "Its form leaves a lasting rearrangement of the film.", "r²SCAN": 317.0, "LAK": 315.0, "HSE06": 332.0}, {"member": "cell 3, site 165, In 43 (4 O and 1 H)", "note": "Its form leaves a lasting rearrangement of the film.", "r²SCAN": 150.0, "LAK": 150.0, "HSE06": 159.0}, {"member": "cell 4, site 116, In 39 (4 O and 1 H)", "note": "Its form leaves a lasting rearrangement of the film. Its form lies over another that a wider search found at its site.", "r²SCAN": 195.0, "LAK": 191.0, "HSE06": 209.0}, {"member": "cell 4, site 143, In 29 (5 O and 1 H)", "r²SCAN": 196.0, "LAK": 194.0, "HSE06": 205.0}, {"member": "cell 4, site 148, In 36 (5 O and 1 H)", "r²SCAN": 103.0, "LAK": 100.0, "HSE06": 107.0}, {"member": "cell 5, site 125, In 39 (5 O and 1 H)", "r²SCAN": 164.0, "LAK": 163.0, "HSE06": 172.0}, {"member": "cell 5, site 153, In 63 (5 O and 1 H)", "r²SCAN": 262.0, "LAK": 262.0, "HSE06": 274.0}, {"member": "cell 5, site 174, In 60 (4 O and 1 H)", "r²SCAN": 265.0, "LAK": 262.0, "HSE06": 277.0}, {"member": "cell 6, site 162, In 53 (4 O and 1 H)", "r²SCAN": 280.0, "LAK": 275.0, "HSE06": 294.0}, {"member": "cell 6, site 176, In 48 (5 O and 1 H)", "r²SCAN": 330.0, "LAK": 327.0, "HSE06": 344.0}, {"member": "cell 6, site 78, In 58 (4 O and 1 H)", "r²SCAN": 176.0, "LAK": 175.0, "HSE06": 182.0}, {"member": "cell 7, site 129, In 11 (5 O and 1 H)", "r²SCAN": 153.0, "LAK": 153.0, "HSE06": 160.0}, {"member": "cell 7, site 78, In 68 (5 O and 1 H)", "r²SCAN": 111.0, "LAK": 109.0, "HSE06": 116.0}, {"member": "cell 7, site 91, In 37 (5 O and 1 H)", "r²SCAN": 88.0, "LAK": 87.0, "HSE06": 91.0}], "agreement": {"margin": 2.0, "all methods": {"on_each_member's_sign": {"agree": 21, "disagree": 0}, "on_each_pair's_order": {"agree": 205, "disagree": 1, "too_close_to_tell": 4}}, "LAK against r²SCAN": {"on_each_member's_sign": {"agree": 21, "disagree": 0}, "on_each_pair's_order": {"agree": 206, "disagree": 0, "too_close_to_tell": 4}, "mean_difference": -2.0, "mean_absolute_difference_as_percent_of_the_mean_size": 1.0, "mean_absolute_difference_in_changes_between_members_as_percent_of_their_mean_size": 2.0}, "HSE06 against r²SCAN": {"on_each_member's_sign": {"agree": 21, "disagree": 0}, "on_each_pair's_order": {"agree": 207, "disagree": 0, "too_close_to_tell": 3}, "mean_difference": 9.38, "mean_absolute_difference_as_percent_of_the_mean_size": 4.8, "mean_absolute_difference_in_changes_between_members_as_percent_of_their_mean_size": 4.8}}}, {"quantity": "the size of ¹⁷O's C_Q at the most changed O within 4 Å at charge +1, in MHz", "methods_and_checks": ["Plane-wave PAW DFT in VASP 6.6.1, with the potentials In_d, Ga_d_GW, Zn, O and H, at 450 eV, in a periodic amorphous cell of about 72 metal atoms, made self-consistent at the one k-point (¼, ¼, ¼). Each run begins with a rough one in PBEsol, which in a charged cell gives a BRMIX warning, as it starts from neutral atoms. Every run is a single point at a structure that r²SCAN relaxed in our DFT code, in a cell that a learned potential had quenched. A defect's structure is a minimum from a search about one site. It needn't be the lowest there, nor its charge the stable one. The cell has one defect for about 100 O, and a uniform background cancels any charge. Its O are matched to the perfect film's by the least movement, which also names any vacant site, and a distance from the defect is from the nearest of that site and its H. r²SCAN and LAK are meta-GGAs, and HSE06 is a screened hybrid. A quadrupole coupling, as NMR sees it, is C_Q = eQV_zz/h, where V_zz is the largest principal value in size of the electric field gradient at the nucleus, with the atoms at rest and no spin. η is that tensor's asymmetry, from 0 to 1, and near 1 the sign of C_Q means little. Q is 2.85783 for ²H, −25.58 for ¹⁷O, 772 for ¹¹⁵In, 107 for ⁷¹Ga and 122 for ⁶⁷Zn, in mb (Pyykkö, Mol. Phys. 116, 1328, 2018), the last good to 8%. The cores are frozen, so their polarisation is left out. The atoms described are any H, any hydroxyl's O, the nearest metal to any H on metal and, where electrons are trapped, the nearby metal or pair of metals whose spheres gain most s electrons in r²SCAN. Beside an H, those must also match the metals that hold the electrons in our DFT code. If that leaves no O or no metal, the most changed one is added, which is that within 4 Å whose 1s level the defect moves most, up or down. In, Ga and Zn count as bonded to O within 2.65, 2.35 and 2.5 Å, and to H within 2.45, 2.2 and 2.25, and H to O within 1.3. Against PySCF's r²SCAN with all electrons in 11 small molecules, the gradients at In, Ga and Zn were on average 10 to 12% too small with the usual potentials, and 2 to 4% with semicore ones, which free the next s and p shells. With either they were about 4% too small at O, and 3% too large at H. In four cells of amorphous InGaZnO₄, semicore potentials raised In's by 10%, Ga's by 9% and Zn's by 4%. No value here is corrected for that. In five defects' cells with the usual potentials, a cutoff of 600 eV or four k-points moved an element's in r²SCAN by under 1% on average. No larger cell was tried, and no second code has repeated a film. Against seven measured couplings of Zn, Ga and O in crystalline oxides and hydroxides, r²SCAN's median miss was 20%, which misses our bar of 15%, LAK's 20% and HSE06's 18%. r²SCAN's were 20 to 26% too small at three Ga, 43% at the one Zn, and up to 17% too large at three O. With semicore potentials, which we tried afterwards, its median miss was 18%. We found none at In or H, or in a film."], "members": [{"member": "cell 1, site 115, O 157 (In4)", "note": "Its form leaves a lasting rearrangement of the film.", "r²SCAN": 3.05, "LAK": 2.86, "HSE06": 3.17}, {"member": "cell 1, site 159, O 149 (In3)", "r²SCAN": 5.99, "LAK": 5.62, "HSE06": 6.27}, {"member": "cell 1, site 163, O 114 (In3)", "r²SCAN": 4.86, "LAK": 4.46, "HSE06": 5.15}, {"member": "cell 2, site 110, O 105 (In4)", "r²SCAN": 1.59, "LAK": 1.52, "HSE06": 1.68}, {"member": "cell 2, site 152, O 112 (In3)", "r²SCAN": 4.84, "LAK": 4.53, "HSE06": 5.06}, {"member": "cell 2, site 78, O 147 (In4)", "r²SCAN": 1.64, "LAK": 1.61, "HSE06": 1.72}, {"member": "cell 3, site 100, O 81 (In3)", "r²SCAN": 5.17, "LAK": 4.81, "HSE06": 5.45}, {"member": "cell 3, site 153, O 106 (In3)", "note": "Its form leaves a lasting rearrangement of the film.", "r²SCAN": 4.67, "LAK": 4.3, "HSE06": 4.95}, {"member": "cell 3, site 165, O 98 (In3)", "note": "Its form leaves a lasting rearrangement of the film.", "r²SCAN": 4.62, "LAK": 4.33, "HSE06": 4.86}, {"member": "cell 4, site 116, O 116 (In4)", "note": "Its form leaves a lasting rearrangement of the film. Its form lies over another that a wider search found at its site.", "r²SCAN": 2.9, "LAK": 2.73, "HSE06": 3.01}, {"member": "cell 4, site 143, O 160 (In3)", "r²SCAN": 5.56, "LAK": 5.09, "HSE06": 5.87}, {"member": "cell 4, site 148, O 164 (In4)", "r²SCAN": 3.06, "LAK": 2.85, "HSE06": 3.24}, {"member": "cell 5, site 125, O 155 (In4)", "r²SCAN": 2.57, "LAK": 2.26, "HSE06": 2.81}, {"member": "cell 5, site 153, O 88 (In3)", "r²SCAN": 3.61, "LAK": 3.19, "HSE06": 3.98}, {"member": "cell 5, site 174, O 108 (In4)", "r²SCAN": 2.22, "LAK": 2.18, "HSE06": 2.27}, {"member": "cell 6, site 162, O 100 (In3)", "r²SCAN": 4.6, "LAK": 4.34, "HSE06": 4.83}, {"member": "cell 6, site 176, O 101 (In4)", "r²SCAN": 1.1, "LAK": 0.98, "HSE06": 1.22}, {"member": "cell 6, site 78, O 119 (In4)", "r²SCAN": 1.34, "LAK": 1.24, "HSE06": 1.44}, {"member": "cell 7, site 129, O 116 (In3)", "r²SCAN": 5.65, "LAK": 5.12, "HSE06": 5.96}, {"member": "cell 7, site 78, O 119 (In4)", "r²SCAN": 2.13, "LAK": 2.02, "HSE06": 2.23}, {"member": "cell 7, site 91, O 103 (In4)", "r²SCAN": 2.17, "LAK": 2.02, "HSE06": 2.31}], "agreement": {"margin": 0.02, "all methods": {"on_each_member's_sign": {"agree": 21, "disagree": 0}, "on_each_pair's_order": {"agree": 203, "disagree": 4, "too_close_to_tell": 3}}, "LAK against r²SCAN": {"on_each_member's_sign": {"agree": 21, "disagree": 0}, "on_each_pair's_order": {"agree": 204, "disagree": 2, "too_close_to_tell": 4}, "mean_difference": -0.251, "mean_absolute_difference_as_percent_of_the_mean_size": 7.2, "mean_absolute_difference_in_changes_between_members_as_percent_of_their_mean_size": 9.4}, "HSE06 against r²SCAN": {"on_each_member's_sign": {"agree": 21, "disagree": 0}, "on_each_pair's_order": {"agree": 206, "disagree": 1, "too_close_to_tell": 3}, "mean_difference": 0.197, "mean_absolute_difference_as_percent_of_the_mean_size": 5.6, "mean_absolute_difference_in_changes_between_members_as_percent_of_their_mean_size": 6.0}}}, {"quantity": "the size of ¹⁷O's C_Q at the most changed O within 4 Å at charge −1 (with two electrons trapped on metals), in MHz", "methods_and_checks": ["Plane-wave PAW DFT in VASP 6.6.1, with the potentials In_d, Ga_d_GW, Zn, O and H, at 450 eV, in a periodic amorphous cell of about 72 metal atoms, made self-consistent at the one k-point (¼, ¼, ¼). Each run begins with a rough one in PBEsol, which in a charged cell gives a BRMIX warning, as it starts from neutral atoms. Every run is a single point at a structure that r²SCAN relaxed in our DFT code, in a cell that a learned potential had quenched. A defect's structure is a minimum from a search about one site. It needn't be the lowest there, nor its charge the stable one. The cell has one defect for about 100 O, and a uniform background cancels any charge. Its O are matched to the perfect film's by the least movement, which also names any vacant site, and a distance from the defect is from the nearest of that site and its H. r²SCAN and LAK are meta-GGAs, and HSE06 is a screened hybrid. A quadrupole coupling, as NMR sees it, is C_Q = eQV_zz/h, where V_zz is the largest principal value in size of the electric field gradient at the nucleus, with the atoms at rest and no spin. η is that tensor's asymmetry, from 0 to 1, and near 1 the sign of C_Q means little. Q is 2.85783 for ²H, −25.58 for ¹⁷O, 772 for ¹¹⁵In, 107 for ⁷¹Ga and 122 for ⁶⁷Zn, in mb (Pyykkö, Mol. Phys. 116, 1328, 2018), the last good to 8%. The cores are frozen, so their polarisation is left out. The atoms described are any H, any hydroxyl's O, the nearest metal to any H on metal and, where electrons are trapped, the nearby metal or pair of metals whose spheres gain most s electrons in r²SCAN. Beside an H, those must also match the metals that hold the electrons in our DFT code. If that leaves no O or no metal, the most changed one is added, which is that within 4 Å whose 1s level the defect moves most, up or down. In, Ga and Zn count as bonded to O within 2.65, 2.35 and 2.5 Å, and to H within 2.45, 2.2 and 2.25, and H to O within 1.3. Against PySCF's r²SCAN with all electrons in 11 small molecules, the gradients at In, Ga and Zn were on average 10 to 12% too small with the usual potentials, and 2 to 4% with semicore ones, which free the next s and p shells. With either they were about 4% too small at O, and 3% too large at H. In four cells of amorphous InGaZnO₄, semicore potentials raised In's by 10%, Ga's by 9% and Zn's by 4%. No value here is corrected for that. In five defects' cells with the usual potentials, a cutoff of 600 eV or four k-points moved an element's in r²SCAN by under 1% on average. No larger cell was tried, and no second code has repeated a film. Against seven measured couplings of Zn, Ga and O in crystalline oxides and hydroxides, r²SCAN's median miss was 20%, which misses our bar of 15%, LAK's 20% and HSE06's 18%. r²SCAN's were 20 to 26% too small at three Ga, 43% at the one Zn, and up to 17% too large at three O. With semicore potentials, which we tried afterwards, its median miss was 18%. We found none at In or H, or in a film."], "members": [{"member": "cell 1, site 115, O 174 (In3)", "note": "Its form is shallow in r²SCAN, and may ionise in a larger cell. Its form is of a sort that in HSE06 is almost never as stable as charge +1, except in Ga-rich films with no In. Its form relaxes to another structure in HSE06.", "r²SCAN": 1.58, "LAK": 1.44, "HSE06": 1.66}, {"member": "cell 1, site 159, O 76 (In3)", "note": "Its form lies over another that a wider search found at its site. Its form is of a sort that in HSE06 is almost never as stable as charge +1, except in Ga-rich films with no In.", "r²SCAN": 4.33, "LAK": 4.11, "HSE06": 4.6}, {"member": "cell 1, site 159, from a later search, O 128 (In3)", "note": "Its form is shallow in r²SCAN, and may ionise in a larger cell. Its form is of a sort that in HSE06 is almost never as stable as charge +1, except in Ga-rich films with no In.", "r²SCAN": 4.85, "LAK": 4.54, "HSE06": 5.12}, {"member": "cell 2, site 110, O 96 (In4)", "note": "Its form is shallow in r²SCAN, and may ionise in a larger cell. Its form is of a sort that in HSE06 is almost never as stable as charge +1, except in Ga-rich films with no In.", "r²SCAN": 2.11, "LAK": 2.08, "HSE06": 2.17}, {"member": "cell 2, site 78, O 166 (In4)", "note": "Its form is shallow in r²SCAN, and may ionise in a larger cell. Its form is of a sort that in HSE06 is almost never as stable as charge +1, except in Ga-rich films with no In.", "r²SCAN": 3.9, "LAK": 3.69, "HSE06": 4.01}, {"member": "cell 3, site 165, O 118 (In4)", "note": "Its form is shallow in r²SCAN, and may ionise in a larger cell. Its form leaves a lasting rearrangement of the film. Its form is of a sort that in HSE06 is almost never as stable as charge +1, except in Ga-rich films with no In.", "r²SCAN": 3.27, "LAK": 3.04, "HSE06": 3.4}, {"member": "cell 5, site 125, O 146 (In4)", "note": "Its form is shallow in r²SCAN, and may ionise in a larger cell. Its form leaves a lasting rearrangement of the film. Its form is of a sort that in HSE06 is almost never as stable as charge +1, except in Ga-rich films with no In.", "r²SCAN": 1.95, "LAK": 1.83, "HSE06": 2.08}, {"member": "cell 6, site 162, O 100 (In3)", "note": "Its form is shallow in r²SCAN, and may ionise in a larger cell. Its form lies over another that a wider search found at its site. Its form is of a sort that in HSE06 is almost never as stable as charge +1, except in Ga-rich films with no In.", "r²SCAN": 4.48, "LAK": 4.14, "HSE06": 4.79}, {"member": "cell 7, site 91, O 105 (In3)", "note": "Its form is shallow in r²SCAN, and may ionise in a larger cell. Its form lies over another that a wider search found at its site. Its form is of a sort that in HSE06 is almost never as stable as charge +1, except in Ga-rich films with no In.", "r²SCAN": 3.63, "LAK": 3.33, "HSE06": 3.85}], "agreement": {"margin": 0.02, "all methods": {"on_each_member's_sign": {"agree": 9, "disagree": 0}, "on_each_pair's_order": {"agree": 36, "disagree": 0}}, "LAK against r²SCAN": {"on_each_member's_sign": {"agree": 9, "disagree": 0}, "on_each_pair's_order": {"agree": 36, "disagree": 0}, "mean_difference": -0.211, "mean_absolute_difference_as_percent_of_the_mean_size": 6.3, "mean_absolute_difference_in_changes_between_members_as_percent_of_their_mean_size": 8.4}, "HSE06 against r²SCAN": {"on_each_member's_sign": {"agree": 9, "disagree": 0}, "on_each_pair's_order": {"agree": 36, "disagree": 0}, "mean_difference": 0.176, "mean_absolute_difference_as_percent_of_the_mean_size": 5.2, "mean_absolute_difference_in_changes_between_members_as_percent_of_their_mean_size": 7.7}}}]}